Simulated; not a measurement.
{"formula": "HfAsTe", "space_group": "Immm", "property": "Bader charges", "method": {"name": "r²SCAN, with Bader's analysis of the density", "program": "our DFT code", "known_error": "In our tests on over 100 crystals, our DFT code's and VASP's mean charges of an element differed by 0.01 e in the median, and by about 0.3 e at most, in perchlorates, where our DFT code's match a calculation with all the electrons."}, "notes": ["A Bader charge is not an oxidation state: in a salt it's usually smaller, and in an alloy it also counts how the atoms share the space.", "Our own script averages the atoms' charges, and gives any maximum of the density on a bond between two like atoms of a non-metal or metalloid to those atoms.", "Electrons between the atoms, as in an electride, count as an atom's unless the density has a maximum there.", "The values leave out spin–orbit coupling."], "structure": {"cell": {"a": 3.723, "b": 5.409, "c": 13.408}, "sites": [["Hf", "4i", 0, 0, 0.3805], ["As", "4g", 0, 0.2425, 0], ["Te", "4j", 0.5, 0, 0.2098]], "relaxed_in": "r²SCAN", "starting_structure": "a calculated one, made by putting other elements into a structure from the Materials Project or the Crystallography Open Database and relaxing it with the learned potential PET-OMat"}, "values": {"mean_charges_e": {"Hf": 1.7, "As": -0.9, "Te": -0.79}, "mean_basin_volumes_Å3": {"Hf": 14.1, "As": 23.9, "Te": 29.5}}, "ground_state": {"method": "r²SCAN", "program": "our DFT code", "energy_above_hull_meV_per_atom": 22, "magnetic_order": "none"}, "run_times": {"this_property": ["Our DFT code, r²SCAN single point with Bader charges (6 atoms, 800 k-points): 34 s on 4 vCPUs (AMD EPYC)."]}}